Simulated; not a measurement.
{"formula": "Ag4TeO5", "space_group": "C2/c", "property": "spin–orbit splittings at the band edges", "method": {"name": "r²SCAN with spin–orbit coupling", "program": "dft", "known_error": "In our tests on 11 semiconductors with no atom heavier than tellurium, r²SCAN's split-off energies were typically 5% under the measured ones (in Carrier and Wei, arXiv:cond-mat/0403409), while its gaps are usually too narrow, and its spin splittings have had only one test against measurement (Sakano et al., arXiv:1205.3005)."}, "notes": ["The bands, and so the gap, were made self-consistent with spin–orbit coupling, with no atom moved.", "The crystal has an inversion, which with time reversal keeps every level twofold, so no band's spins are split.", "Coordinates of k are in the reciprocal axes of the conventional cell.", "The remaining notes are on the crystal's structure and ground state.", "r²SCAN puts Cu's and Ag's filled d levels too high, so such a compound's gap is typically 0.8 to 1.5 eV too narrow, and can close."], "caution": "The crystal's structure or ground state is in some doubt; see the notes after the results.", "structure": {"cell": {"a": 16.045, "b": 6.242, "c": 11.338, "beta": 105.26}, "sites": [["Ag", "4c", 0.25, 0.25, 0], ["Ag", "4e", 0, 0.0795, 0.25], ["Ag", "8f", 0.0625, 0.2319, 0.0284], ["Ag", "8f", 0.0914, 0.3669, 0.754], ["Ag", "8f", 0.2017, 0.1, 0.2306], ["Te", "8f", 0.1499, 0.2761, 0.4947], ["O", "8f", 0.0581, 0.4355, 0.3926], ["O", "8f", 0.0884, 0.1491, 0.6004], ["O", "8f", 0.124, 0.0316, 0.3888], ["O", "8f", 0.1813, 0.4819, 0.1028], ["O", "8f", 0.2392, 0.37, 0.4065]], "relaxed_in": "r²SCAN", "starting_structure": "a calculated one from the Materials Project"}, "values": {"r²SCAN_gap_without_the_coupling_eV": 0.24, "r²SCAN_gap_with_the_coupling_eV": 0.24, "valence_top_at": "near k = (0.03, 0.39, 0)", "conduction_bottom_at": "Γ", "valence_spin_splitting_meV": 0, "valence_spin_splitting_coefficient_α_eV_Å": 0, "conduction_spin_splitting_meV": 0, "conduction_spin_splitting_coefficient_α_eV_Å": 0}, "ground_state": {"method": "r²SCAN", "program": "dft", "energy_above_hull_meV_per_atom": 10, "magnetic_order": "none"}, "notes_on_the_results": {"notes": ["Without the coupling, neither edge is a threefold level that lies clear of the other bands, so no split-off energy is given.", "The remaining notes are on the crystal's structure and ground state.", "The ground state's band edges weren't searched for again with spin–orbit coupling, so its gap with that may be too wide."]}, "run_times": {"this_property": ["r²SCAN+SOC single point with band energies (40 atoms, 30 k-points, with a search for the band edges over many further k-points): 72 s on 16 vCPUs (AMD EPYC)."]}}